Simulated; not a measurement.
{"formula": "Zr6Co2Ni", "space_group": "Immm", "property": "magnetic ground state among collinear orders", "method": {"name": "r²SCAN", "program": "dft", "known_error": "On metals of V to Ni other than oxides and halides in our tests, it told rightly whether a magnet has a net moment or is an antiferromagnet in 82 of 96, made strong magnets' net moments 14% too large on average, and gave moments to 13 of 22 that have no magnetic order. Its competing phases and elements may have used any of our builds. Put on one zero, their energies agreed within 0.13 meV per atom in nine of ten, but about one magnetic run in fifty ended in another state."}, "notes": ["The moments are spins alone, and a site's is that within a sphere whose radius is about 0.4 of its atom's shortest bond.", "A label such as Zr1 counts that element's sites, in the structure's order.", "The polarisation is averaged over about 0.1 eV.", "Moments that are too large can reverse the polarisation's sign, as they do in iron.", "r²SCAN puts the magnetic metals Cr, Fe and Co too low in energy beside many of their compounds, so one that has been made can seem unstable, most of all where that element is among its competing phases.", "In our tests r²SCAN made most magnetic metals' net moments too large, a few by over half. A weak moment can be several times too large, and even a large one may not be real."], "caution": "Some of these results are doubtful; see the notes after them.", "values": {"magnetic_order": "ferromagnetic", "kind_of_order_is_decided_in_this_method": false, "net_moment_μB_per_formula_unit": 0.86, "magnetisation_T": 0.059, "site_moments_μB": {"Zr1": 0.07, "Zr2": 0.04, "Co1": 0.23, "Co2": -0.12, "Ni1": -0.05, "Ni2": 0.55}, "spin_polarisation_at_fermi_level_percent": 14, "list_of_orders": [{"order": "parallel spins", "energy_meV_per_magnetic_atom": 0}, {"order": "another order (0.1 μB on Co)", "energy_meV_per_magnetic_atom": 1.9}, {"order": "spins opposed in half of the Co1–Ni2 pairs at 6.46 Å", "energy_meV_per_magnetic_atom": 12.4}, {"order": "no moments", "energy_meV_per_magnetic_atom": 47}]}, "structure": {"cell": {"a": 8.363, "b": 8.59, "c": 9.459}, "sites": [["Zr", "8l", 0, 0.3071, 0.2259], ["Zr", "8m", 0.1998, 0, 0.17], ["Zr", "8n", 0.2997, 0.317, 0], ["Co", "4g", 0, 0.1576, 0], ["Co", "4i", 0, 0, 0.3658], ["Ni", "2b", 0, 0.5, 0.5], ["Ni", "2d", 0.5, 0, 0.5]], "relaxed_in": "r²SCAN", "starting_structure": "a calculated one from the Alexandria database"}, "ground_state": {"method": "r²SCAN", "program": "dft", "energy_above_hull_meV_per_atom": 101}, "notes_on_the_results": {"notes": ["By their coarse meshes of k-points, the list's energies can be several meV off.", "The magnetic order is undecided, since the lowest states are too close to rank with confidence. One of them has opposed spins and no net moment, and the values are for another.", "This is the lowest state found from ten collinear starts. The list's distances and energies, per magnetic atom, are from rougher runs with fewer k-points, on the structure relaxed from parallel spins. With the full k-points, and relaxed only where that promised a gain, the best other state lies 2.9 meV per magnetic atom higher. The list leaves out further states, from +8.9 up. The atoms that count as magnetic here are half of the Ni."]}}